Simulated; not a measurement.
{"formula": "SrRuO3", "space_group": "Cmmm", "property": "magnetic moments under pressure", "method": {"name": "r²SCAN, from cells of slightly less and more volume with the shape and atoms relaxed, at 0 K", "program": "dft", "known_error": "In our tests of r²SCAN on three strongly magnetic metals, the net moment's fall with pressure was within 12% of the measured one in two of them, but three times too small in YFe₂, and in 29 crystals whose d ln m/d ln V was 1 or more, another meta-GGA found no magnetic order in half, and typically differed by a factor of two in the rest."}, "notes": ["The remaining notes are on the crystal's structure and ground state.", "Without a U, r²SCAN can turn an insulating oxide or halide with moments into a metal.", "r²SCAN can give a metal moments that are too large, or that the real one lacks, and can choose the wrong order."], "caution": "The crystal's structure or ground state is in some doubt; see the notes after the results.", "structure": {"cell": {"a": 5.561, "b": 11.157, "c": 3.88}, "sites": [["Sr", "4i", 0, 0.1479, 0], ["Ru", "4j", 0, 0.3881, 0.5], ["O", "4f", 0.25, 0.25, 0.5], ["O", "4h", 0.2266, 0, 0.5], ["O", "4i", 0, 0.3728, 0]], "relaxed_in": "r²SCAN", "starting_structure": "a calculated one from the Alexandria database"}, "values": {"log_moment_slope_with_log_volume": 2.45, "hydrostatic_bulk_modulus_GPa": 153}, "measured": ["Measured on SrRuO3 (Pnma): bulk modulus 171.7 GPa (polycrystal, 97% dense, ultrasonic pulse-echo).", "Measured on SrRuO3 (Pnma): bulk modulus 171.5 GPa (polycrystal, speeds of sound).", "Measured on SrRuO3 (orthorhombic perovskite, Pnma): bulk modulus 192 GPa (powder, 300 K, high-pressure XRD equation of state)."], "ground_state": {"method": "r²SCAN", "program": "dft", "energy_above_hull_meV_per_atom": 96, "magnetic_order": "antiferromagnetic"}, "notes_on_the_results": {"notes": ["With 2% less and more volume (steps of 0.02 in ln V), and the shape and atoms relaxed, in the same magnetic order, the pressure changes by +3.24 and −2.87 GPa, which is a bulk modulus of 153 GPa. Each 1% of volume changes a by 0.41%, b by 0.38% and c by 0.21%.", "The integral of the spin density's size, which is 0.21 μB per atom, changes by −4.36% when squeezed and by +5.46% when stretched, so d ln m/d ln V is 2.45.", "The remaining notes are on the crystal's structure and ground state.", "The crystal lies 96 meV per atom above another structure of this formula, one from the Materials Project in space group Pnma.", "The ground state leaves out spin–orbit coupling, which is strong on Ru, and can change or remove the moments, and with them the order and any gap."]}, "run_times": {"this_property": ["r²SCAN relaxation in a fixed cell, 8 runs (20 atoms, 378 k-points, spin-polarised): from 28 s (4 steps) to 3.2 min (5 steps) on 16 vCPUs, summing to 9.3 min."]}}